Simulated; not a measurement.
{"formula": "MgF2", "space_group": "P4_2/mnm", "property": "point defect", "of": {"defect": "interstitial Cu"}, "method": {"name": "r²SCAN supercell at one k-point, searched from several starting structures in PBEsol, corrected for its size, and set against HSE06's band edges, with the energies of the states that are stable or nearly so from a larger supercell of 192 atoms", "program": "VASP 6.6.1, with our DFT code for the band edges and the permittivity, and pydefect 0.10.1 for the correction", "known_error": "This sort of defect wasn't checked systematically, but donors' levels deeper than 0.1 eV were 0.4 eV from measured ones on average, and anion vacancies' 0.6 eV; formation energies were 0.5 eV off for Schottky and Frenkel pairs, nearly all in halides, and a like calculation of neutral oxygen vacancies was 0.8 eV off; those tests had no larger supercell."}, "notes": ["Charges from +3 to −1 were calculated, in a supercell of 78 atoms whose images lie 9.7 Å apart. There, at one mean-value k-point, away from Γ, VASP relaxed 14 defect structures with PBEsol, and then, with r²SCAN, the best at each charge that the defect held. A relaxation stops, often at its first step in the second functional, once it is predicted to gain under 4 meV more in the first or 8 meV in the second, and that gain is counted. One that runs out of steps may have up to 50 meV left. The size correction (after Kumagai and Oba) uses a static permittivity of 4.6 to 5.4 by axis.", "The remaining notes are on the crystal's structure and ground state.", "The gap of a halide in r²SCAN is typically 25 to 35% too narrow, by our tests."], "caution": "Some of these results are doubtful; see the notes after them.", "structure": {"cell": {"a": 4.622, "c": 3.046}, "sites": [["Mg", "2a", 0, 0, 0], ["F", "4f", 0.3029, 0.3029, 0]], "relaxed_in": "r²SCAN", "starting_structure": "a measured one from the Crystallography Open Database"}, "values": {"host_band_gap_eV": 9.47, "stable_charges": [3, 2, 1, 0, -1], "transition_levels": [{"charges": "+3/+2", "above_valence_band_eV": 0.13, "below_conduction_band_eV": 9.34}, {"charges": "+2/+1", "above_valence_band_eV": 3.37, "below_conduction_band_eV": 6.1}, {"charges": "+1/0", "above_valence_band_eV": 7.7, "below_conduction_band_eV": 1.77}, {"charges": "0/-1", "above_valence_band_eV": 7.74, "below_conduction_band_eV": 1.73}], "formation_energy_with_fermi_level_at_valence_band_top_eV": {"+3": -4.95, "+2": -4.82, "+1": -1.45, "0": 6.25, "-1": 14.0}, "formation_energy_with_fermi_level_in_mid_gap_eV": 3.29, "growth_for_these_energies": {"favours_the_defect": "most", "chemical_potentials_from_elements_at_0_K_eV": {"Cu": 0.0}, "in_equilibrium_with": ["elemental Cu"]}, "unpaired_electrons": {"+3": 2, "+2": 1, "+1": 0, "0": 1, "-1": 0}, "capture_of_a_carrier": {"charge_before": 2, "captures": "electron", "zero_phonon_line_eV": 6.1, "relaxation_energy_eV": 1.97, "mean_phonon_energy_meV": 60, "huang_rhys_factor": 32.8, "classical_barrier_to_nonradiative_capture_eV": 2.17, "emission_peak_if_radiative_eV": 4.14, "emission_width_at_300_K_eV": 0.89}}, "ground_state": {"method": "r²SCAN", "program": "our DFT code", "energy_above_hull_meV_per_atom": 0, "magnetic_order": "none"}, "notes_on_the_results": {"notes": ["Aligned by the mean electrostatic potential, HSE06's valence-band top lies 1.12 eV below r²SCAN's, and its conduction-band bottom 0.31 eV above r²SCAN's, whose gap is 8.04 eV with the supercell's settings. Unless it is said below, a deep level stays put while those edges move, so its depth changes by that edge's shift.", "With r²SCAN, VASP also relaxed the states that are stable or nearly so in a larger supercell, of 192 atoms whose images lie 13.1 Å apart, and corrected them likewise. That changed their energies by −0.26 eV at +3, −0.09 eV at +2, −0.03 eV at +1, −0.03 eV at 0 and −0.06 eV at −1. The results include those changes, while the structures, the relaxation that follows a capture and any other state's energy are the first cell's. Counting from the valence-band top, the first cell alone gave (+2/+1) at 3.31 eV; (+1/0) at 7.70 eV; (0/−1) at 7.77 eV.", "At a charge of +1, it has 6 F at 1.90 to 2.29 Å. At a charge of 0, with one unpaired electron and 46% of the atoms' spin on one Cu, it has 4 F at 2.18 Å and 4 Mg at 2.57 Å. At a charge of +2, with one unpaired electron and 77% of the atoms' spin on one Cu, it has 6 F at 1.84 to 2.10 Å. At a charge of +3, with two unpaired electrons and 58% of the atoms' spin on one Cu, it has 6 F at 1.84 to 1.91 Å. At a charge of −1, it has 4 F at 2.38 to 2.43 Å and 4 Mg at 2.50 Å.", "At a charge of +2 the defect can capture an electron from the conduction-band bottom, which frees 6.10 eV. The atoms then move, by 2.2 amu^½ Å in mass-weighted distance, and give 1.97 eV to phonons, so the emission peaks at 4.14 eV. Of that relaxation, 0.68 eV is the correction for the cell's size, mostly for the ions' polarisation beyond it. The motion and its forces are only those within the cell. By the forces that set off that motion, the phonons' mean energy is 60 meV, and so the Huang–Rhys factor is 33. That makes the band 0.81 eV wide at half its height in the cold, and 0.89 eV at 300 K. The two states' parabolas cross 2.2 eV up, which is the classical barrier to capture without light. Any error in HSE06's gap passes into these energies. Stiff modes rule the phonons' mean energy, so the Huang–Rhys factor is a lower bound. In our tests in GaN, this method's emission peaks were 0.15 to 0.9 eV too low.", "Where Cu has a partly filled d or f shell, its levels are less sure, since r²SCAN misplaces such a shell. That near the valence-band top, and at so high a charge, (+3/+2) may not lie in the gap at all, given the error of the correction for the cell's size.", "With the Fermi level less than 2.41 eV above the valence-band top its energy is below zero, so it would form until it had pushed the Fermi level back.", "The size correction reaches 4.2 eV in the first supercell, so the energy at a charge of +3 and +2 is less sure. The level (+3/+2) lies inside r²SCAN's own valence band, and would leave the gap if it moved with that edge to HSE06's. By this method, the last hole at a charge of +3 is bound hardly more deeply, if at all, than one that traps itself in the perfect crystal, which gains 1.42 eV with its self-interaction avoided. So it may belong or pass to the host, and that charge may not be stable. The charge 0 is stable by only 0.02 eV, which is within this method's error, so it may not be stable at all. Each charge's spin was chosen in PBEsol, at a k-point that splits degenerate levels, so a higher one may be the true one. Only the nearest neighbours are listed, so longer bonds may be left out. HSE06 often makes so wide a gap too narrow, by a few tenths of an eV or, in the widest, by over 2 eV, so levels may lie further from one edge or both than is given, and one just inside the true gap may be missed. The edges' error also passes into the formation energies of charged states, and of those with a shallow or localised carrier."]}, "run_times": {"this_property": ["Our DFT code, r²SCAN single point (6 atoms, 128 k-points): 5 s on 4 vCPUs (Intel Xeon).", "Our DFT code, HSE06 single point with band energies (6 atoms, 108 k-points, bands at 3 k-points): 8 s on 16 vCPUs (Intel Xeon).", "Our DFT code, r²SCAN single point with band energies (6 atoms, 490 k-points, bands at 4 k-points): 4 s on 4 vCPUs (AMD EPYC 9R45).", "Our DFT code, r²SCAN DFPT Γ-point phonons, permittivity and Born charges with their ground state (6 atoms, 128 k-points, 128-point k-mesh for the density and further k-points of its own for the field's response): 30 s on 4 vCPUs (Intel Xeon).", "pydefect, finite-size charge corrections, 22 runs: 2 to 4 s each on 4 vCPUs (AMD EPYC), summing to 64 s.", "Its runs, timed or not, include those on the perfect crystal, and any on an element, but not those behind its hull of competing phases."]}}